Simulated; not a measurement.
{"formula": "Ca2LaPd4Ga2", "space_group": "C2/m", "property": "plasma frequency and Fermi velocity", "method": {"name": "r²SCAN", "program": "The DFT code and BoltzTraP2 26.3.1", "known_error": "In our tests on 28 metals, its plasma frequencies missed the measured ones by 13% in the median and were mostly too high, most of all in the magnets Fe and FeSn, at 1.7 and 2.6 times the measured."}, "notes": ["BoltzTraP2 interpolated the bands from 2101 irreducible k-points. The sums over the Fermi surface are at 300 K, without spin–orbit coupling. The plasma frequency is Drude's, unscreened. All electrons are taken to have one mean free path λ, which isn't calculated. Correlations that make electrons heavier are left out."], "structure": {"cell": {"a": 10.373, "b": 4.3, "c": 8.669, "beta": 99.08}, "sites": [["Ca", "4i", 0.3763, 0, 0.6089], ["La", "2a", 0, 0, 0], ["Pd", "4i", 0.0897, 0, 0.6407], ["Pd", "4i", 0.282, 0, 0.9117], ["Ga", "4i", 0.32, 0, 0.2196]], "relaxed_in": "r²SCAN", "starting_structure": "a calculated one from the Open Quantum Materials Database"}, "values": {"plasma_frequency_eV": 3.88, "rms_fermi_velocity_1e5_m_per_s": 5.02, "resistivity_times_mean_free_path_1e-16_ohm_m2": 17.8, "lowest_plasma_frequency_eV": 2.78, "highest_plasma_frequency_eV": 5.01, "resistivity_times_mean_free_path_along_best_axis_1e-16_ohm_m2": 12.2, "resistivity_times_mean_free_path_along_worst_axis_1e-16_ohm_m2": 28.1}, "ground_state": {"method": "r²SCAN", "program": "dft", "energy_above_hull_meV_per_atom": 36, "magnetic_order": "none"}, "notes_on_the_results": {"notes": ["The plasma frequency is 5.01 eV along b, 3.52 at 17° from [101] and 2.78 at 7° from [10−1], with a root mean square of 3.88. On their own k-mesh, these sums have 0.49 states per eV and atom at the Fermi level.", "The resistivity times λ is 12.2 × 10⁻¹⁶ Ω m² along b, 19.7 at 13° from [101] and 28.1 at 2° from [10−1], with a harmonic mean of 17.8."]}, "run_times": {"this_property": ["r²SCAN single point with band energies, 8 runs (9 atoms, 240 k-points): from 14 s (bands at 124 k-points) to 31 s (bands at 1,050 k-points) on 16 vCPUs (AMD EPYC), summing to 3.0 min.", "BoltzTraP2, band interpolation and Boltzmann transport, 4 runs (9 atoms, 7 bands): from 3 s (124 irreducible k-points) to 23 s (2,101 irreducible k-points) on 4 vCPUs (AMD EPYC), summing to 38 s.", "Together these used 51 vCPU-minutes."]}}